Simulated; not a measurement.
{"material": "amorphous SiO₂/largely crystalline HfO₂ with an oxide layer of 50% Dy and 50% Ga", "family": "dipole layers between amorphous silica and largely crystalline hafnia", "design": {"dopant": "Ga", "codopant": "Dy", "share": 50}, "added_cations_1e14_per_cm2": {"Dy": 3.63, "Ga": 3.63}, "method": "Learned potentials made this structure. NEP89 quenched the two films, and PET-MAD relaxed them, and then, with every mass set to 25 u, melted the middle of the stack at 5000 K, held it at 3200 K for 4.5 ps, cooled it to 1400 K in 9 ps and then to 100 K, and relaxed it. r²SCAN in our DFT code at 500 eV (PAW, Γ point, dipole correction) then relaxed it for up to 12 steps, towards 0.12 eV/Å. Atoms tagged 0 stayed where the potentials put them, and those tagged 2 moved as one body. The undoped stacks' and crystalline oxides' values were calculated beforehand in our DFT code, with the same PAW files. A threshold shift is the vacuum step of a blank, which is the same stack with a layer of HfO₂, less this stack's. The learned potential is poor for open 4f shells, so it melted Y in place of Dy, and only the DFT relaxation tells the two apart. There Dy is trivalent, with its 4f electrons held in the core, so their levels are left out of the gap.", "check_against_measurements": "This method missed its check: for six elements, differences between mean shifts were 0.32 V off, where 0.25 was allowed and predicting no change gives 0.44. That supports a large change's direction, and not its size. The other quantities are unchecked. Measured with Dy alone, in other stacks: about −0.25 V from a 1 nm cap, of which an unknown share reached the interface (Van Elshocht et al., Journal of Vacuum Science and Technology B 27, 209, 2009). No measured shift was compared for Ga.", "limits": "There is no silicon channel, gate metal or fixed charge, and the layer was put at the interface by hand. The potentials have no explicit long-range electrostatics. PET-MAD's energies favour large dipoles more than r²SCAN's do, so it probably exaggerates differences between layers. The slab's free faces can set its gap. The melt's height is fixed by an assumed volume for each oxide, which the added thickness mostly repeats.", "note": "This is one small glass. Its step scatters from glass to glass by 0.6 to 1.2 V, depending on the layer, so only the mean of many is a prediction. A state's shares are as our DFT code divides it among the atoms, and another division would give other shares.", "caution": "Some of these results are doubtful; see the notes after them.", "zero_of_the_shifts": "The blank only adds HfO₂ to HfO₂, which should shift nothing, yet its vacuum step lies 0.26 ± 0.05 V from that of the stack with no layer, for an unknown cause. So the zero of these shifts is unsure by about that much, and those from the blank were mostly more negative than the measured ones. This layer's mean shift is negative from the blank and positive from the stack with no layer, so the calculation doesn't show which way it moves a threshold.", "threshold_shift_of_all_cells_V": {"mean": -0.204, "standard_error": 0.069, "cells": 127, "mean_from_the_stack_with_no_layer": 0.061}, "r2SCAN": {"vacuum_step_hafnia_less_silica_eV": -2.461, "slab_gap_eV": 4.192, "highest_filled_state_shares": {"Si": 0.03, "O": 0.96, "Hf": 0.0, "Ga": 0.0, "Dy": 0.01}, "lowest_empty_state_shares": {"Si": 0.0, "O": 0.4, "Hf": 0.59, "Ga": 0.0, "Dy": 0.0}, "threshold_shift_V": 0.157, "largest_force_left_eV_per_angstrom": 1.921, "dopants": {"Dy": {"effective_coordination_number": 4.88, "oxygen_bond_angstrom": 2.255, "share_of_its_oxygens_on_Si": 0.6, "share_of_its_oxygens_on_Hf": 0.4}, "Ga": {"effective_coordination_number": 4.02, "oxygen_bond_angstrom": 1.887, "share_of_its_oxygens_on_Si": 0.69, "share_of_its_oxygens_on_Hf": 0.25}}, "Si_O_Si_bridges": 39, "oxygens_on_one_Si": 18, "O_O_bonds": 0}, "structure_from_the_learned_potentials": {"cell_angstrom": [10.5, 10.5, 29.0], "elements": "Si O Si Si Si O O Si O O Si O O O O O Si O Si O O O O Si O Si Si O O O O Si O O O Si Si Si O O O Si Si Si Si O Si O O O O O O Si O O Si O O O O O O O O O Si O O Si O O Hf Hf O O O O Hf O Hf O O O O O O O Hf O O O O Hf Hf O O O Hf Hf O O Hf Hf O O O Hf O O O O O O O Hf Hf O Hf O O O O O O O O Hf O Hf O Hf Hf O O Hf O Hf O Hf O Hf Hf O O Ga O O Dy O O Dy Ga O O Dy O Ga Ga O O O O Dy", "tags": "00010100000110000111010101100011010000111011011010101100001101001110101121222121112211121121222212212221221122112221221111221112121121122122111111111111111111111111", "positions_angstrom": [[4.517, 4.554, 6.242], [3.075, 4.313, 6.936], [4.161, 9.939, 6.259], [5.902, 0.601, 11.022], [8.043, 7.101, 6.325], [4.478, 0.594, 10.214], [4.951, 3.144, 5.586], [3.866, 0.668, 8.74], [1.1, 3.578, 8.602], [8.564, 9.489, 8.691], [5.426, 1.963, 6.603], [6.759, 9.728, 10.709], [7.685, 3.243, 15.762], [9.339, 2.092, 8.33], [1.422, 2.11, 6.495], [8.844, 5.83, 5.728], [1.598, 0.598, 7.076], [2.051, 8.682, 14.385], [4.799, 1.459, 13.913], [5.328, 0.752, 12.554], [9.036, 8.365, 6.387], [3.815, 5.242, 11.545], [6.899, 2.22, 7.168], [8.708, 6.468, 16.793], [2.257, 0.732, 8.554], [5.367, 5.59, 11.148], [8.331, 9.423, 10.327], [7.51, 6.721, 7.822], [4.508, 1.939, 7.957], [8.569, 0.456, 6.434], [8.816, 7.668, 17.981], [9.113, 7.187, 12.3], [5.689, 4.797, 7.349], [2.06, 7.052, 12.308], [2.621, 10.382, 6.04], [6.006, 6.187, 8.121], [9.541, 4.578, 6.444], [8.461, 1.982, 6.949], [5.759, 6.805, 12.158], [5.568, 6.145, 9.651], [9.441, 5.656, 12.156], [9.264, 9.726, 7.223], [2.94, 5.755, 12.836], [1.341, 8.342, 13.009], [1.624, 3.633, 7.049], [3.785, 6.061, 14.137], [10.217, 0.201, 12.471], [5.227, 0.574, 5.788], [6.352, 4.365, 11.346], [0.638, 4.596, 6.185], [1.947, 4.49, 13.329], [5.017, 7.252, 7.401], [8.77, 7.946, 10.892], [6.496, 6.774, 13.577], [9.304, 4.631, 8.078], [4.519, 5.859, 5.251], [5.155, 7.275, 5.774], [0.322, 10.137, 7.268], [4.03, 8.746, 16.37], [9.378, 10.412, 13.934], [6.736, 7.377, 5.39], [9.456, 7.141, 15.569], [4.384, 8.617, 5.353], [4.37, 9.854, 7.899], [7.903, 7.522, 13.353], [9.502, 3.488, 10.525], [7.043, 3.66, 14.296], [8.979, 3.137, 5.927], [4.901, 0.296, 15.052], [10.008, 3.449, 8.963], [1.079, 9.775, 12.249], [9.43, 5.259, 17.678], [3.738, 2.919, 22.229], [1.978, 6.5, 19.607], [8.981, 1.508, 21.743], [3.74, 1.547, 23.703], [1.991, 4.037, 21.926], [3.774, 7.852, 20.07], [0.239, 2.922, 22.224], [7.307, 2.651, 19.929], [5.556, 1.319, 19.569], [2.181, 10.393, 17.843], [5.487, 1.508, 21.743], [3.736, 6.807, 23.674], [0.633, 2.84, 15.322], [0.134, 7.914, 19.968], [9.164, 2.565, 17.914], [1.993, 9.294, 21.915], [5.519, 6.405, 19.606], [7.514, 9.397, 16.161], [7.239, 4.368, 23.747], [0.192, 2.662, 20.092], [3.735, 4.365, 23.749], [0.242, 8.177, 22.195], [5.487, 5.515, 23.312], [8.987, 4.034, 21.932], [1.915, 5.11, 18.092], [3.744, 9.603, 23.733], [8.991, 0.252, 23.32], [0.37, 9.298, 18.238], [5.486, 4.035, 21.937], [0.241, 4.367, 23.741], [7.241, 8.174, 22.199], [3.652, 3.879, 18.263], [0.238, 6.807, 23.667], [5.484, 6.762, 21.721], [3.794, 0.122, 19.828], [9.027, 6.482, 19.693], [5.496, 9.292, 21.918], [1.991, 6.767, 21.716], [3.204, 1.82, 14.188], [6.609, 5.239, 14.176], [7.236, 1.549, 23.704], [0.243, 9.605, 23.733], [0.24, 1.548, 23.694], [8.964, 1.308, 19.622], [3.743, 8.174, 22.196], [7.236, 6.807, 23.675], [7.11, 3.98, 17.835], [3.73, 5.356, 19.786], [7.286, 7.86, 20.072], [7.248, 5.819, 16.661], [8.983, 6.763, 21.717], [7.245, 9.604, 23.738], [3.496, 4.124, 16.172], [3.762, 2.649, 20.021], [1.994, 7.914, 18.167], [1.99, 5.515, 23.305], [0.195, 5.318, 19.933], [7.236, 2.921, 22.23], [0.382, 0.159, 19.722], [7.251, 9.207, 18.42], [8.988, 5.515, 23.307], [7.331, 5.308, 19.461], [5.543, 7.755, 18.134], [5.494, 0.253, 23.322], [1.994, 1.511, 21.741], [0.324, 3.88, 18.459], [8.991, 9.292, 21.915], [1.994, 0.253, 23.319], [8.979, 10.303, 18.209], [2.104, 1.244, 19.617], [3.829, 9.091, 18.43], [5.289, 5.11, 17.897], [5.807, 7.668, 14.731], [5.735, 9.293, 15.655], [8.168, 3.24, 13.162], [5.524, 2.66, 18.014], [2.561, 10.291, 15.545], [9.256, 10.462, 11.175], [0.135, 1.725, 12.601], [4.626, 6.298, 16.033], [2.39, 3.408, 14.89], [6.929, 1.761, 10.63], [5.555, 10.32, 18.042], [9.497, 1.583, 15.794], [10.275, 7.913, 13.209], [7.721, 3.228, 11.255], [9.246, 8.927, 15.116], [7.227, 0.126, 19.912], [0.077, 9.908, 16.22], [5.679, 2.795, 14.133], [1.932, 2.581, 18.114], [10.406, 3.815, 12.701]]}, "structure_after_r2SCAN": {"cell_angstrom": [10.5, 10.5, 29.0], "elements": "Si O Si Si Si O O Si O O Si O O O O O Si O Si O O O O Si O Si Si O O O O Si O O O Si Si Si O O O Si Si Si Si O Si O O O O O O Si O O Si O O O O O O O O O Si O O Si O O Hf Hf O O O O Hf O Hf O O O O O O O Hf O O O O Hf Hf O O O Hf Hf O O Hf Hf O O O Hf O O O O O O O Hf Hf O Hf O O O O O O O O Hf O Hf O Hf Hf O O Hf O Hf O Hf O Hf Hf O O Ga O O Dy O O Dy Ga O O Dy O Ga Ga O O O O Dy", "tags": "00010100000110000111010101100011010000111011011010101100001101001110101121222121112211121121222212212221221122112221221111221112121121122122111111111111111111111111", "positions_angstrom": [[4.517, 4.554, 6.242], [3.075, 4.313, 6.936], [4.161, 9.939, 6.259], [6.012, 0.577, 10.896], [8.043, 7.101, 6.325], [4.542, 0.552, 10.188], [4.951, 3.144, 5.586], [3.866, 0.668, 8.74], [1.1, 3.578, 8.602], [8.564, 9.489, 8.691], [5.426, 1.963, 6.603], [6.889, 9.707, 10.704], [8.204, 3.128, 15.592], [9.339, 2.092, 8.33], [1.422, 2.11, 6.495], [8.844, 5.83, 5.728], [1.598, 0.598, 7.076], [2.526, 8.928, 13.883], [5.235, 1.461, 13.831], [5.563, 0.74, 12.449], [9.036, 8.365, 6.387], [4.129, 5.205, 11.613], [6.899, 2.22, 7.168], [9.623, 6.63, 16.544], [2.257, 0.732, 8.554], [5.649, 5.59, 11.165], [8.458, 9.454, 10.314], [7.51, 6.721, 7.822], [4.508, 1.939, 7.957], [8.569, 0.456, 6.434], [9.59, 7.915, 17.686], [9.455, 7.237, 12.186], [5.689, 4.797, 7.349], [2.284, 7.026, 12.06], [2.621, 10.382, 6.04], [6.006, 6.187, 8.121], [9.541, 4.578, 6.444], [8.461, 1.982, 6.949], [6.117, 6.757, 12.208], [5.651, 6.18, 9.673], [9.895, 5.74, 12.025], [9.264, 9.726, 7.223], [3.136, 5.793, 12.754], [1.711, 8.449, 12.622], [1.624, 3.633, 7.049], [3.867, 6.319, 14.055], [10.635, 0.298, 12.149], [5.227, 0.574, 5.788], [6.671, 4.395, 11.273], [0.638, 4.596, 6.185], [2.219, 4.495, 13.297], [5.017, 7.252, 7.401], [8.963, 7.99, 10.837], [6.939, 6.677, 13.583], [9.304, 4.631, 8.078], [4.519, 5.859, 5.251], [5.155, 7.275, 5.774], [0.322, 10.137, 7.268], [4.557, 8.853, 16.151], [10.027, 10.608, 13.753], [6.736, 7.377, 5.39], [10.335, 7.285, 15.307], [4.384, 8.617, 5.353], [4.37, 9.854, 7.899], [8.321, 7.483, 13.35], [9.594, 3.486, 10.511], [7.507, 3.578, 14.176], [8.979, 3.137, 5.927], [5.494, 0.321, 14.948], [10.008, 3.449, 8.963], [1.36, 9.761, 11.713], [10.544, 5.677, 17.5], [4.504, 3.011, 21.944], [2.77, 6.605, 19.343], [9.747, 1.6, 21.459], [4.506, 1.639, 23.419], [2.757, 4.129, 21.642], [4.51, 7.967, 19.784], [1.005, 3.015, 21.94], [7.997, 2.75, 19.756], [6.284, 1.424, 19.323], [2.84, 10.509, 17.634], [6.253, 1.601, 21.458], [4.502, 6.899, 23.39], [1.161, 2.705, 15.4], [0.899, 8.026, 19.68], [9.767, 2.979, 17.764], [2.759, 9.386, 21.63], [6.321, 6.539, 19.273], [8.144, 9.444, 15.847], [8.005, 4.46, 23.463], [0.966, 2.75, 19.801], [4.501, 4.457, 23.465], [1.008, 8.269, 21.911], [6.253, 5.607, 23.028], [9.753, 4.126, 21.648], [2.752, 5.285, 17.798], [4.51, 9.695, 23.449], [9.758, 0.345, 23.036], [1.063, 9.395, 17.964], [6.252, 4.127, 21.653], [1.007, 4.459, 23.457], [8.007, 8.266, 21.915], [4.453, 3.965, 18.002], [1.004, 6.899, 23.382], [6.25, 6.854, 21.436], [4.504, 0.245, 19.591], [9.838, 6.618, 19.398], [6.262, 9.384, 21.634], [2.757, 6.859, 21.432], [3.652, 1.798, 14.154], [7.108, 5.144, 14.096], [8.002, 1.641, 23.42], [1.009, 9.697, 23.449], [1.007, 1.64, 23.41], [9.673, 1.528, 19.343], [4.509, 8.267, 21.912], [8.002, 6.899, 23.391], [7.84, 4.098, 17.517], [4.546, 5.464, 19.513], [8.073, 7.984, 19.765], [8.303, 5.767, 16.394], [9.749, 6.856, 21.433], [8.011, 9.696, 23.454], [4.065, 4.148, 15.917], [4.507, 2.744, 19.758], [2.734, 8.011, 17.874], [2.756, 5.607, 23.021], [1.015, 5.401, 19.735], [8.002, 3.013, 21.946], [1.009, 0.254, 19.428], [7.986, 9.372, 18.085], [9.754, 5.607, 23.023], [8.129, 5.444, 19.121], [6.299, 7.965, 17.874], [6.26, 0.345, 23.038], [2.76, 1.603, 21.457], [1.121, 4.041, 18.186], [9.757, 9.384, 21.631], [2.76, 0.345, 23.035], [9.67, 10.76, 17.66], [2.783, 1.351, 19.35], [4.547, 9.252, 18.195], [6.006, 5.309, 17.503], [6.241, 7.498, 14.792], [6.322, 9.257, 15.429], [8.547, 3.138, 12.99], [6.246, 2.797, 17.79], [3.067, 10.328, 15.285], [9.387, 10.541, 11.114], [0.7, 1.784, 12.126], [4.59, 6.488, 15.946], [2.805, 3.393, 14.804], [6.982, 1.761, 10.43], [6.266, 10.47, 17.789], [9.996, 1.417, 15.868], [10.623, 8.107, 12.986], [7.873, 3.105, 11.18], [9.951, 8.983, 14.745], [8.026, 0.232, 19.594], [0.813, 9.866, 15.946], [6.114, 2.787, 13.986], [2.701, 2.726, 17.891], [10.701, 3.802, 12.51]]}, "notes_on_the_results": {"known_limit": "Where our DFT code holds a lanthanide's 4f shell in the core, it uses pslibrary's PAW files with an added f projector. That projector was set by agreement with VASP, so a repeat in VASP isn't wholly independent. "}, "run_times": ["melt and quench of 2 cells with the learned potential PET-MAD, 64 runs (164 atoms): 2,379 to 7,115 s each on 4 vCPUs (AMD EPYC, Intel Xeon).", "r²SCAN relaxation in our DFT code, 128 runs (164 atoms): 133 to 1,207 s each on 16 vCPUs (AMD EPYC, Intel Xeon).", "HSE06 single point in our DFT code, 4 runs (164 atoms): 446 to 975 s each on 16 vCPUs (AMD EPYC, Intel Xeon)."]}